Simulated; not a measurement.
{"formula": "AsOF", "space_group": "P2_1/c", "property": "spin–orbit splittings at the band edges", "method": {"name": "r²SCAN with spin–orbit coupling", "program": "dft", "known_error": "In our tests on 11 semiconductors with no atom heavier than tellurium, r²SCAN's split-off energies were typically 5% under the measured ones (in Carrier and Wei, arXiv:cond-mat/0403409), while its gaps are usually too narrow, and its spin splittings have had only one test against measurement (Sakano et al., arXiv:1205.3005)."}, "notes": ["The bands, and so the gap, were made self-consistent with spin–orbit coupling, with no atom moved.", "The crystal has an inversion, which with time reversal keeps every level twofold, so no band's spins are split.", "Coordinates of k are in the reciprocal axes of the conventional cell.", "The remaining notes are on the crystal's structure and ground state.", "The gap in r²SCAN+rVV10 is typically 20 to 30% too narrow, by our tests."], "caution": "The crystal's structure or ground state is in some doubt; see the notes after the results.", "values": {"r²SCAN_gap_without_the_coupling_eV": 4.53, "r²SCAN_gap_with_the_coupling_eV": 4.53, "valence_top_at": "near k = (0.38, 0, 0.08)", "conduction_bottom_at": "near k = (0.25, 0, 0.13)", "valence_spin_splitting_meV": 0, "valence_spin_splitting_coefficient_α_eV_Å": 0, "conduction_spin_splitting_meV": 0, "conduction_spin_splitting_coefficient_α_eV_Å": 0}, "structure": {"cell": {"a": 4.921, "b": 4.515, "c": 9.194, "beta": 111.96}, "sites": [["As", "4e", 0.2406, 0.2188, 0.3123], ["O", "4e", 0.1313, 0.6572, 0.7767], ["F", "4e", 0.246, 0.2273, 0.5069]], "relaxed_in": "r²SCAN+rVV10", "starting_structure": "a calculated one, made by putting other elements into a structure from the Materials Project or the Crystallography Open Database and relaxing it with the learned potential PET-OMat"}, "ground_state": {"method": "r²SCAN+rVV10", "program": "dft", "energy_above_hull_meV_per_atom": 0, "magnetic_order": "none"}, "notes_on_the_results": {"notes": ["Without the coupling, neither edge is a threefold level that lies clear of the other bands, so no split-off energy is given.", "The remaining notes are on the crystal's structure and ground state.", "The crystal's relaxation moved far from the starting structure."]}, "run_times": {"this_property": ["r²SCAN single point, 2 runs (12 atoms): 8 s (60 k-points) and 23 s (192 k-points) on 4 vCPUs (Intel Xeon).", "r²SCAN single point with band energies (12 atoms, 60 k-points, bands at 121 k-points): 13 s on 16 vCPUs (Intel Xeon).", "r²SCAN single point with band energies, 2 runs (12 atoms, 60 k-points): 15 s (bands at 26 k-points) and 23 s (bands at 43 k-points) on 4 vCPUs (Intel Xeon).", "r²SCAN+SOC single point with band energies (12 atoms, 60 k-points, with a search for the band edges over many further k-points): 12 s on 16 vCPUs (Intel Xeon).", "Together these used 11 vCPU-minutes."]}}